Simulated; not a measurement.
{"formula": "Rb2LaOsO6", "space_group": "Fm-3m", "property": "relaxed structure and formation energy", "method": {"name": "r²SCAN", "program": "dft", "known_error": "On oxides and halides in our tests, it missed measured formation enthalpies by 0.07 eV per atom and volumes by 1% on average. Its competing phases and elements may have used any of our builds. Put on one zero, their energies agreed within 0.13 meV per atom in nine of ten, but about one magnetic run in fifty ended in another state."}, "notes": ["A learned potential took the relaxation's first steps, and DFT finished it. No distortion of lower symmetry was looked for, except any that an order of spins or orbitals brings, so the crystal may be unstable against one.", "The values with spin–orbit coupling rest on a further run, with no atom moved and the spins started along c. All the others leave it out.", "The hull is built from a list of measured and predicted phases of these elements, in the same method. Most of those were relaxed by a learned potential and then loosely by DFT, which in a few left the potential's cell as it was.", "In our tests the cohesive energies of 22 transition metals missed by 0.4 eV per atom on average, and a compound carries its elements' errors in proportion.", "The states at the Fermi level are averaged over about 0.1 eV.", "The formation energy is relative to bcc Rb, double hcp La, hcp Os and O₂ molecules.", "Our list of phases has no other structure of this formula, so none was compared.", "Without a U, r²SCAN can turn an insulating oxide or halide with moments into a metal.", "The magnetic orders were compared without spin–orbit coupling, which is strong on Os, and can change which is lowest.", "r²SCAN can give a metal moments that are too large, or that the real one lacks, and can choose the wrong order."], "caution": "Some of these results are doubtful; see the notes after them.", "structure": {"cell": {"a": 8.572}, "sites": [["Rb", "8c", 0.25, 0.25, 0.25], ["La", "4a", 0, 0, 0], ["Os", "4b", 0.5, 0.5, 0.5], ["O", "24e", 0.2803, 0, 0]], "relaxed_in": "r²SCAN", "before_relaxation": {"source": "a calculated one from the Alexandria database", "space_group": "Fm-3m", "cell": {"a": 8.644}, "sites": [["Rb", "8c", 0.25, 0.25, 0.25], ["La", "4a", 0, 0, 0], ["Os", "4b", 0.5, 0.5, 0.5], ["O", "24e", 0.279, 0, 0]]}}, "values": {"formation_energy_eV_per_atom": -2.06, "energy_above_hull_meV_per_atom": 11, "cohesive_energy_eV_per_atom": 5.12, "band_gap_eV": 0.0, "states_at_fermi_level_per_eV_per_atom": 0.38, "unenhanced_sommerfeld_coefficient_mJ_per_K2_per_mol_of_atoms": 0.89, "density_g_per_cm3": 6.29, "volume_Å3_per_atom": 15.74, "magnetic_order": "ferromagnetic", "kind_of_order_is_decided_in_this_method": false, "net_moment_μB_per_formula_unit": 0.93, "formation_energy_with_spin_orbit_eV_per_atom": -2.064, "band_gap_with_spin_orbit_eV": 0.0, "states_at_fermi_level_with_spin_orbit_per_eV_per_atom": 0.43, "dimensions_of_bonding": 3, "is_polar": false, "nearest_neighbours_Å": {"Os–O": 1.88, "La–O": 2.4, "Rb–O": 3.04}, "neighbours": {"Rb": "12 O at 3.04 Å [RbO₁₂ cuboctahedron]", "La": "6 O at 2.40 Å [LaO₆ octahedron]", "Os": "6 O at 1.88 Å [OsO₆ octahedron]", "O": "1 Os at 1.88 Å, 1 La at 2.40 Å and 4 Rb at 3.04 Å"}, "shortest_distances_of_other_pairs_Å": {"Rb–La": 3.71, "Rb–Os": 3.71}, "lowest_mixture_of_other_formulas": [{"formula": "Rb3OsO5", "space_group": "Cmcm", "share_of_atoms": 0.6, "formation_energy_eV_per_atom": -1.572, "structure_is_by_analogy": true}, {"formula": "La3OsO8", "space_group": "P-1", "share_of_atoms": 0.4, "formation_energy_eV_per_atom": -2.82, "structure_is_by_analogy": true}], "energy_above_that_mixture_meV_per_atom": 11}, "notes_on_the_results": {"notes": ["Through its 6 O, La shares corners with 6 Os. Through its 6 O, Os shares corners with 6 La. That count leaves out Rb.", "The relaxed crystal is itself among the listed phases, one from Alexandria.", "The magnetic order is undecided, since the lowest states are too close to rank with confidence."]}, "run_times": {"relaxation_and_ground_state": ["The learned potential PET-MAD, first guess at the structure, which DFT may not use (10 atoms): 12 s on 4 vCPUs (Intel Xeon).", "r²SCAN single point, 10 runs: from 3 s (10 atoms, 6×6×6 k-mesh, light settings) to 12 s (20 atoms, 108 k-points, spin-polarised, light settings) on 4 vCPUs, summing to 72 s.", "r²SCAN single point, 2 runs (20 atoms, spin-polarised): 7 s (256 k-points) and 10 s (108 k-points, light settings) on 16 vCPUs.", "r²SCAN relaxation, 3 runs (10 atoms, spin-polarised): from 4 s (6×6×6 k-mesh, 5 steps) to 11 s (6×6×6 k-mesh, 6 steps) on 16 vCPUs (AMD EPYC), summing to 21 s.", "r²SCAN single point with band energies (10 atoms, 8×8×8 k-mesh, bands at 68 k-points, spin-polarised): 4 s on 16 vCPUs (AMD EPYC).", "r²SCAN single point with band energies, 2 runs (10 atoms, 8×8×8 k-mesh, spin-polarised): 7 s (bands at 6 k-points) and 13 s (bands at 12 k-points) on 4 vCPUs (AMD EPYC).", "r²SCAN single point with density of states (10 atoms, 5×5×5 k-mesh, 10×10×10 k-mesh for the density of states, spin-polarised): 16 s on 4 vCPUs (Intel Xeon).", "r²SCAN+SOC single point with density of states (10 atoms, 5×5×5 k-mesh, 10×10×10 k-mesh for the density of states): 12 s on 16 vCPUs (AMD EPYC).", "Together these used 22 vCPU-minutes."]}}